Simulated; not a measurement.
{"formula": "La2NiIr3Ga4", "space_group": "P-4m2", "property": "orbital make-up of the electronic states", "method": {"name": "r²SCAN, with Löwdin's projections of the states", "program": "our DFT code", "known_error": "In our tests on 61 crystals, our DFT code and VASP agreed within 0.05 eV on a centre and 1 point on a share nine times in ten, but another choice of orbitals often changes a share by 10 to 60% of itself, and typically moves a centre by 0.1 eV, or by 0.3 for an early metal's d and 0.7 for a metal's p."}, "notes": ["Our DFT code projects the states on free atoms' orbitals, made orthogonal by Löwdin's method, and our own script averages over energy, so counts and shares are approximate.", "A shell's centre is the mean energy of the middle 80% of its filled states, over all its element's atoms, and its marks are the means around their 10% and 90% points. Its count includes its share of the bonds, so a formally empty shell has one too.", "Energies are from the Fermi level, and states are counted down to −12 eV, or −17 for La 5d, Ga 4s and Ga 4p. A shell may have gaps between its marks, so its centre is a mean and needn't be a level. Weight in a distant band can pull a mark far out, and the centre too.", "Densities of states are of both spins, and are converged to about 5%, except beside narrow peaks and in dips. Those at the Fermi level are averaged over about 0.1 eV, so beside a steep edge they take in its tail.", "The rest of the states lies in shells that aren't named, such as most elements' outer s, or in no orbital, as between the atoms. Most metals' empty p shells aren't projected on, so their neighbours' counts and shares take in part of that weight.", "The d shell of La is wide enough to take in part of the neighbours' states, so its weight in the filled states and at the Fermi level can be too high.", "The f shell of La is empty in the free atom, so its count is mixed in from other states, and its weight in the filled states and at the Fermi level depends much on the projection.", "These states are calculated without spin–orbit coupling, which would split Ir 5d."], "structure": {"cell": {"a": 4.233, "c": 10.381}, "sites": [["La", "2g", 0, 0.5, 0.2457], ["Ni", "1a", 0, 0, 0], ["Ir", "1b", 0.5, 0.5, 0], ["Ir", "2g", 0, 0.5, 0.6347], ["Ga", "1c", 0.5, 0.5, 0.5], ["Ga", "1d", 0, 0, 0.5], ["Ga", "2g", 0, 0.5, 0.8791]], "relaxed_in": "r²SCAN", "starting_structure": "a calculated one from the Alexandria database"}, "values": {"filled_shells": {"La 5d": {"electrons_per_atom": 2.0, "centre_eV": -3.0, "lower_mark_eV": -7.2, "upper_mark_eV": -0.5}, "La 4f": {"electrons_per_atom": 0.2, "centre_eV": -2.01, "lower_mark_eV": -4.5, "upper_mark_eV": -0.3}, "Ni 3d": {"electrons_per_atom": 8.9, "centre_eV": -1.91, "lower_mark_eV": -3.1, "upper_mark_eV": -1.3}, "Ir 5d": {"electrons_per_atom": 8.1, "centre_eV": -2.73, "lower_mark_eV": -4.6, "upper_mark_eV": -1.4}, "Ga 4s": {"electrons_per_atom": 1.1, "centre_eV": -7.05, "lower_mark_eV": -8.9, "upper_mark_eV": -2.6}, "Ga 4p": {"electrons_per_atom": 2.1, "centre_eV": -3.35, "lower_mark_eV": -6.5, "upper_mark_eV": -0.7}}, "states_at_the_fermi_level_per_eV_per_atom": 0.54, "mean_states_per_eV_per_atom_in_ranges_from_the_fermi_level": {"−1.5 to 0 eV": 0.52, "−0.3 to 0 eV": 0.46, "0 to 0.3 eV": 0.77, "0 to 1.5 eV": 0.6}, "shares_at_the_fermi_level_percent": {"Ga 4p": 28, "Ir 5d": 26, "La 5d": 21, "Ni 3d": 9, "Ga 4s": 4, "La 4f": 3, "the rest": 7}, "states_at_the_fermi_level_per_eV_per_atom_of_its_element": {"La 5d": 0.58, "La 4f": 0.088, "Ni 3d": 0.51, "Ir 5d": 0.47, "Ga 4s": 0.061, "Ga 4p": 0.39}}, "ground_state": {"method": "r²SCAN", "program": "our DFT code", "energy_above_hull_meV_per_atom": 18, "magnetic_order": "none"}, "notes_on_the_results": {"notes": ["Within 1.5 eV of the Fermi level the density of states, per eV and atom and averaged over about 0.1 eV, is highest (1.23) at the lower end of that range. Within 1.5 eV of the Fermi level it is lowest (0.34) at −0.95 eV."]}, "run_times": {"this_property": ["Our DFT code, r²SCAN single point with density of states (10 atoms, 324 k-points, 1,792-point k-mesh for the density of states): 39 s on 16 vCPUs (AMD EPYC)."]}}